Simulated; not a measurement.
{"material": "amorphous SiO₂/largely crystalline HfO₂ with an oxide layer of 75% C and 25% Ag", "family": "dipole layers between amorphous silica and largely crystalline hafnia", "design": {"dopant": "C", "codopant": "Ag", "share": 25}, "added_cations_1e14_per_cm2": {"Ag": 1.81, "C": 5.44}, "method": "Learned potentials made this structure. NEP89 quenched the two films, and PET-MAD relaxed them, and then, with every mass set to 25 u, melted the middle of the stack at 5000 K, held it at 3200 K for 4.5 ps, cooled it to 1400 K in 9 ps and then to 100 K, and relaxed it. r²SCAN at 500 eV (PAW, Γ point, dipole correction) then relaxed it for up to 12 steps, towards 0.12 eV/Å. Atoms tagged 0 stayed where the potentials put them, and those tagged 2 moved as one body. The undoped stacks' and crystalline oxides' values were calculated beforehand in the DFT code, with the same PAW files. A threshold shift is the vacuum step of a blank, which is the same stack with a layer of HfO₂, less this stack's. In trials with C alone, no chain of bonds joined the silica to the hafnia in 12 of 16 cells. The shift of such a cell is that of two separate faces with the oxide between them, and not of a bonded gate stack. About half of the carbon was free CO₂.", "check_against_measurements": "This method missed its check: for six elements, differences between mean shifts were 0.32 V off, where 0.25 was allowed and predicting no change gives 0.44. That supports a large change's direction, and not its size. The other quantities are unchecked. No measured shift was compared for Ag. No measured shift was compared for C.", "limits": "There is no silicon channel, gate metal or fixed charge, and the layer was put at the interface by hand. The potentials have no explicit long-range electrostatics. PET-MAD's energies favour large dipoles more than r²SCAN's do, so it probably exaggerates differences between layers. The slab's free faces can set its gap. The melt's height is fixed by an assumed volume for each oxide, which the added thickness mostly repeats.", "note": "This is one small glass. Its step scatters from glass to glass by 0.6 to 1.2 V, depending on the layer, so only the mean of many is a prediction. A state's shares are as the DFT code divides it among the atoms, and another division would give other shares.", "zero_of_the_shifts": "The blank only adds HfO₂ to HfO₂, which should shift nothing, yet its vacuum step lies 0.26 ± 0.05 V from that of the stack with no layer, for an unknown cause. So the zero of these shifts is unsure by about that much, and those from the blank were mostly more negative than the measured ones.", "threshold_shift_of_all_cells_V": {"mean": -0.97, "standard_error": 0.121, "cells": 117, "mean_from_the_stack_with_no_layer": -0.696}, "left_out_of_the_mean_because": "the gap was under 0.2 eV", "r2SCAN": {"vacuum_step_hafnia_less_silica_eV": -0.235, "slab_gap_eV": 0.025, "highest_filled_state_shares": {"Si": 0.01, "O": 0.83, "Hf": 0.05, "Ag": 0.12, "C": 0.0}, "lowest_empty_state_shares": {"Si": 0.01, "O": 0.68, "Hf": 0.02, "Ag": 0.28, "C": 0.0}, "threshold_shift_V": -1.273, "largest_force_left_eV_per_angstrom": 0.271, "dopants": {"Ag": {"effective_coordination_number": 3.64, "oxygen_bond_angstrom": 2.248, "share_of_its_oxygens_on_Si": 0.88, "share_of_its_oxygens_on_Hf": 0.25}, "C": {"effective_coordination_number": 2.1, "oxygen_bond_angstrom": 1.194, "share_of_its_oxygens_on_Si": 0.08, "share_of_its_oxygens_on_Hf": 0.38}}, "Si_O_Si_bridges": 46, "oxygens_on_one_Si": 4, "O_O_bonds": 0}, "structure_from_the_learned_potentials": {"cell_angstrom": [10.5, 10.5, 30.0], "elements": "Si O O O O O O Si O Si O O Si O Si Si O O O O O O O Si O Si Si Si O Si O O Si O Si O O O Si Si O O O O O O Si Si O O O O O O Si Si O O O O O Si Si O O O O Si O Si O Si O Hf Hf O Hf Hf Hf O O Hf Hf O O Hf Hf O Hf O O O O O O O Hf O Hf Hf O O O Hf O O O O O O Hf O O Hf O O O Hf O O O Hf O O O Hf O Hf O O O O O O O Hf Hf O Hf Hf O O O O O O Ag O O C C C O O Ag O O O O O O C O C C", "tags": "000101010101000101100110101010011100000101101001111000110010110010111110122221212221221211212122211112212211221111111222222112211121212112212111111111111111111111111", "positions_angstrom": [[4.192, 7.309, 6.3], [10.113, 2.678, 6.976], [5.676, 0.878, 5.178], [2.682, 2.25, 12.913], [7.445, 2.252, 6.683], [2.547, 8.42, 10.088], [2.158, 2.069, 6.454], [3.854, 8.748, 11.054], [2.629, 6.923, 6.072], [1.098, 2.145, 12.499], [1.363, 6.406, 8.4], [2.511, 5.874, 10.85], [7.486, 5.762, 8.634], [6.693, 7.176, 8.521], [5.198, 10.013, 5.997], [8.172, 0.33, 9.805], [8.448, 8.192, 6.433], [7.414, 5.147, 10.12], [8.416, 6.854, 11.845], [10.499, 6.681, 6.032], [5.989, 3.708, 5.31], [4.092, 4.536, 12.314], [0.229, 7.285, 10.596], [3.377, 1.341, 7.25], [10.019, 8.762, 12.709], [1.363, 6.176, 6.772], [9.575, 10.296, 12.496], [5.959, 2.256, 6.06], [4.246, 10.252, 11.629], [1.162, 3.162, 7.136], [6.44, 9.789, 7.018], [6.053, 9.026, 19.111], [1.699, 6.956, 9.964], [9.247, 0.003, 10.934], [8.837, 1.728, 7.28], [5.156, 6.067, 5.94], [8.263, 9.516, 8.836], [6.666, 4.734, 7.68], [5.213, 7.354, 9.138], [0.417, 4.899, 13.92], [4.788, 8.552, 5.394], [5.263, 2.057, 12.247], [4.702, 5.996, 9.845], [4.737, 2.256, 7.16], [6.67, 0.65, 10.429], [1.644, 3.34, 8.691], [6.424, 5.077, 6.086], [5.686, 0.55, 11.761], [6.276, 9.511, 13.9], [3.596, 2.821, 10.466], [0.431, 3.538, 12.965], [8.926, 6.031, 7.95], [8.643, 1.626, 8.888], [3.774, 10.405, 6.666], [3.896, 2.966, 12.102], [7.274, 5.674, 11.762], [4.245, 7.67, 7.897], [7.83, 5.786, 5.585], [5.194, 8.611, 10.115], [1.404, 4.589, 6.449], [0.253, 6.216, 12.984], [9.977, 7.255, 12.034], [8.938, 6.659, 6.44], [8.978, 0.225, 6.668], [0.208, 0.86, 12.984], [2.813, 1.052, 8.747], [5.817, 6.279, 11.968], [2.266, 2.261, 9.719], [1.179, 1.928, 10.857], [4.163, 6.013, 11.493], [3.82, 7.557, 12.141], [8.029, 9.513, 7.226], [1.732, 4.978, 14.833], [9.542, 1.536, 24.396], [4.294, 9.37, 23.295], [0.795, 7.931, 24.819], [6.042, 1.535, 24.396], [2.627, 5.288, 20.51], [9.542, 6.786, 24.395], [3.094, 1.635, 19.375], [2.544, 8.253, 23.002], [7.791, 9.373, 23.298], [2.543, 6.783, 24.392], [4.213, 9.642, 21.184], [0.789, 5.49, 24.761], [0.793, 4.119, 23.293], [9.548, 3.087, 20.555], [7.788, 5.492, 24.768], [2.351, 2.016, 21.066], [0.967, 9.357, 21.169], [7.794, 2.685, 24.822], [8.394, 6.166, 17.843], [6.043, 3.005, 23.006], [8.7, 1.44, 19.687], [7.794, 7.934, 24.822], [4.292, 7.931, 24.821], [7.791, 4.122, 23.296], [0.998, 3.919, 21.07], [4.339, 2.914, 18.401], [7.256, 2.334, 18.229], [7.876, 9.668, 21.18], [2.543, 3.003, 23.001], [4.29, 2.682, 24.82], [6.042, 10.375, 20.666], [7.788, 0.243, 24.77], [9.531, 0.284, 22.811], [5.982, 1.563, 19.859], [0.456, 1.479, 20.775], [0.795, 2.681, 24.82], [2.538, 0.279, 22.81], [2.733, 8.352, 20.441], [7.913, 4.059, 21.178], [3.726, 6.832, 21.022], [2.022, 4.559, 16.791], [7.97, 3.208, 16.549], [0.514, 3.412, 17.093], [3.773, 3.676, 21.076], [0.793, 9.369, 23.294], [9.541, 8.257, 23.007], [6.038, 0.282, 22.81], [0.789, 0.24, 24.763], [4.292, 4.12, 23.293], [2.539, 5.528, 22.809], [1.351, 6.895, 19.908], [3.424, 3.195, 16.704], [6.043, 6.783, 24.395], [6.037, 5.532, 22.809], [10.041, 7.134, 18.884], [8.857, 6.593, 20.325], [6.162, 3.984, 18.765], [4.293, 0.24, 24.766], [4.04, 8.154, 18.797], [6.044, 8.256, 23.007], [0.476, 5.999, 17.441], [9.53, 5.532, 22.81], [7.438, 5.466, 19.523], [9.712, 10.277, 20.484], [9.542, 3.007, 23.007], [2.543, 1.534, 24.393], [9.436, 4.604, 16.902], [4.292, 5.489, 24.765], [7.314, 8.71, 16.446], [5.621, 1.794, 17.369], [8.93, 3.937, 18.892], [2.827, 9.187, 14.51], [0.909, 0.751, 15.882], [7.548, 3.712, 14.551], [5.815, 6.818, 19.144], [8.023, 0.3, 17.138], [6.809, 10.245, 13.123], [5.302, 7.97, 19.014], [1.468, 0.136, 16.683], [9.98, 4.273, 10.155], [3.546, 7.249, 15.557], [5.674, 3.475, 9.613], [9.614, 4.849, 14.894], [3.033, 4.751, 18.664], [9.841, 9.1, 18.908], [2.008, 9.993, 17.487], [7.529, 4.394, 12.633], [8.833, 2.621, 11.299], [7.652, 9.748, 16.79], [8.137, 0.098, 13.29], [9.405, 3.454, 10.735], [3.196, 8.214, 15.018]]}, "structure_after_r2SCAN": {"cell_angstrom": [10.5, 10.5, 30.0], "elements": "Si O O O O O O Si O Si O O Si O Si Si O O O O O O O Si O Si Si Si O Si O O Si O Si O O O Si Si O O O O O O Si Si O O O O O O Si Si O O O O O Si Si O O O O Si O Si O Si O Hf Hf O Hf Hf Hf O O Hf Hf O O Hf Hf O Hf O O O O O O O Hf O Hf Hf O O O Hf O O O O O O Hf O O Hf O O O Hf O O O Hf O O O Hf O Hf O O O O O O O Hf Hf O Hf Hf O O O O O O Ag O O C C C O O Ag O O O O O O C O C C", "tags": "000101010101000101100110101010011100000101101001111000110010110010111110122221212221221211212122211112212211221111111222222112211121212112212111111111111111111111111", "positions_angstrom": [[4.192, 7.309, 6.3], [10.113, 2.678, 6.976], [5.676, 0.878, 5.178], [2.715, 2.194, 12.89], [7.445, 2.252, 6.683], [2.554, 8.429, 10.12], [2.158, 2.069, 6.454], [3.871, 8.745, 11.077], [2.629, 6.923, 6.072], [1.141, 2.083, 12.46], [1.363, 6.406, 8.4], [2.498, 5.885, 10.844], [7.486, 5.762, 8.634], [6.693, 7.176, 8.521], [5.198, 10.013, 5.997], [8.191, 0.325, 9.812], [8.448, 8.192, 6.433], [7.429, 5.156, 10.125], [8.435, 6.822, 11.879], [10.499, 6.681, 6.032], [5.989, 3.708, 5.31], [4.068, 4.526, 12.3], [0.216, 7.308, 10.563], [3.377, 1.341, 7.25], [10.015, 8.756, 12.705], [1.363, 6.176, 6.772], [9.584, 10.299, 12.495], [5.959, 2.256, 6.06], [4.294, 10.227, 11.678], [1.162, 3.162, 7.136], [6.44, 9.789, 7.018], [6.33, 8.925, 18.914], [1.694, 6.971, 9.954], [9.292, 0.011, 10.927], [8.837, 1.728, 7.28], [5.156, 6.067, 5.94], [8.263, 9.516, 8.836], [6.666, 4.734, 7.68], [5.213, 7.354, 9.138], [0.558, 4.87, 13.773], [4.788, 8.552, 5.394], [5.288, 2.07, 12.222], [4.692, 5.991, 9.838], [4.737, 2.256, 7.16], [6.705, 0.594, 10.47], [1.644, 3.34, 8.691], [6.424, 5.077, 6.086], [5.729, 0.548, 11.799], [6.317, 9.764, 14.159], [3.573, 2.816, 10.464], [0.492, 3.515, 12.84], [8.926, 6.031, 7.95], [8.643, 1.626, 8.888], [3.774, 10.405, 6.666], [3.914, 2.95, 12.087], [7.278, 5.682, 11.738], [4.245, 7.67, 7.897], [7.83, 5.786, 5.585], [5.198, 8.595, 10.128], [1.404, 4.589, 6.449], [0.3, 6.213, 12.917], [9.992, 7.267, 12.01], [8.938, 6.659, 6.44], [8.978, 0.225, 6.668], [0.247, 0.834, 13.007], [2.813, 1.052, 8.747], [5.813, 6.248, 11.96], [2.254, 2.247, 9.707], [1.182, 1.847, 10.831], [4.142, 6.0, 11.483], [3.836, 7.539, 12.152], [8.029, 9.513, 7.226], [1.883, 4.941, 14.649], [9.76, 1.457, 24.166], [4.512, 9.291, 23.065], [1.013, 7.852, 24.59], [6.26, 1.456, 24.167], [2.838, 5.245, 20.338], [9.76, 6.707, 24.165], [3.269, 1.598, 19.135], [2.762, 8.174, 22.773], [8.009, 9.294, 23.069], [2.761, 6.704, 24.162], [4.437, 9.584, 20.918], [1.007, 5.411, 24.532], [1.011, 4.04, 23.064], [9.782, 2.966, 20.418], [8.006, 5.413, 24.539], [2.554, 1.928, 20.853], [1.174, 9.26, 20.936], [8.012, 2.606, 24.592], [8.702, 6.036, 17.685], [6.261, 2.926, 22.777], [8.851, 1.346, 19.548], [8.012, 7.855, 24.593], [4.51, 7.852, 24.591], [8.009, 4.043, 23.067], [1.216, 3.812, 20.85], [4.602, 2.918, 18.343], [7.558, 2.254, 18.054], [8.074, 9.576, 20.954], [2.761, 2.924, 22.772], [4.508, 2.603, 24.591], [6.259, 10.295, 20.44], [8.006, 0.164, 24.541], [9.749, 0.204, 22.582], [6.118, 1.474, 19.521], [0.671, 1.363, 20.526], [1.013, 2.602, 24.59], [2.756, 0.2, 22.58], [2.949, 8.311, 20.188], [8.125, 3.972, 20.95], [3.944, 6.782, 20.78], [2.415, 4.529, 16.597], [8.346, 3.049, 16.348], [0.923, 3.344, 16.922], [4.006, 3.578, 20.81], [1.011, 9.29, 23.064], [9.759, 8.178, 22.777], [6.256, 0.203, 22.581], [1.007, 0.161, 24.534], [4.51, 4.041, 23.064], [2.757, 5.449, 22.58], [1.59, 6.813, 19.673], [3.863, 3.218, 16.515], [6.261, 6.704, 24.166], [6.255, 5.452, 22.579], [10.29, 7.075, 18.676], [9.158, 6.517, 20.141], [6.486, 3.901, 18.56], [4.511, 0.161, 24.537], [4.354, 8.008, 18.562], [6.262, 8.177, 22.778], [0.785, 5.934, 17.214], [9.748, 5.453, 22.58], [7.717, 5.395, 19.379], [9.914, 10.173, 20.305], [9.76, 2.928, 22.777], [2.761, 1.454, 24.164], [9.821, 4.488, 16.827], [4.51, 5.41, 24.536], [7.982, 8.505, 16.278], [5.858, 1.745, 17.184], [9.226, 3.791, 18.71], [2.989, 8.517, 15.214], [1.19, 0.313, 16.632], [7.916, 3.679, 14.441], [6.136, 6.715, 18.969], [8.23, 0.198, 16.981], [6.826, 10.353, 13.247], [5.597, 7.856, 18.815], [1.736, -0.315, 17.423], [9.993, 4.255, 10.195], [3.786, 6.493, 16.036], [5.433, 3.621, 9.411], [9.756, 4.759, 14.779], [3.3, 4.681, 18.492], [10.03, 9.037, 18.684], [2.3, 9.522, 18.204], [7.438, 4.397, 12.666], [8.818, 2.617, 11.341], [8.092, 9.591, 16.636], [8.185, 0.155, 13.299], [9.403, 3.438, 10.765], [3.383, 7.509, 15.612]]}, "run_times": ["melt and quench of 2 cells with the learned potential PET-MAD, 64 runs (165 atoms): 2,186 to 5,695 s each on 4 vCPUs (AMD EPYC, Intel Xeon).", "r²SCAN relaxation, 126 runs (165 atoms): 220 to 1,682 s each on 16 vCPUs (AMD EPYC, Intel Xeon).", "HSE06 single point, 4 runs (165 atoms): 579 to 944 s each on 16 vCPUs (AMD EPYC, Intel Xeon)."]}